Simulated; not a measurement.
{"formula": "Ba3Au9Sn2", "space_group": "Immm", "property": "electric field gradients and quadrupole couplings", "method": {"name": "r²SCAN", "program": "dft", "known_error": "These runs use's own PAW data, which differ from the ground state's."}, "notes": ["The gradients are for atoms at rest. Vzz is the tensor's principal value of largest size. A coupling is the size of eQVzz/h, for the isotope's tabulated quadrupole moment Q (Stone, IAEA, INDC(NDS)-0833, 2021). A site's number counts its element's sites in the structure's order.", "Spin–orbit coupling is left out, which can move the gradients at and beside Au and Sn. In our tests it moved some heavy elements' by next to nothing, and Bi's in Bi₂Se₃ by over half."], "caution": "Some of these results are doubtful; see the notes after them.", "values": {"sites": {"Ba1": {"Vzz_1e21_V_per_m2": -0.9, "asymmetry": 0.81, "isotope": "137Ba", "quadrupole_coupling_size_MHz": 5.11, "highest_NQR_line_MHz": 2.82}, "Ba2": {"Vzz_1e21_V_per_m2": 5.68, "asymmetry": 0.08, "isotope": "137Ba", "quadrupole_coupling_size_MHz": 32.4, "highest_NQR_line_MHz": 16.2}, "Au1": {"Vzz_1e21_V_per_m2": 2.93, "asymmetry": 0.6, "Vzz_axis": "along c", "isotope": "197Au", "quadrupole_coupling_size_MHz": 38.8, "highest_NQR_line_MHz": 20.5}, "Au2": {"Vzz_1e21_V_per_m2": 19.9, "asymmetry": 0.27, "Vzz_axis": "at 70° to its shortest bond (to Au)", "isotope": "197Au", "quadrupole_coupling_size_MHz": 263, "highest_NQR_line_MHz": 133}, "Au3": {"Vzz_1e21_V_per_m2": -21.8, "asymmetry": 0.57, "Vzz_axis": "towards a neighbouring Au", "isotope": "197Au", "quadrupole_coupling_size_MHz": 288, "highest_NQR_line_MHz": 152}, "Sn": {"Vzz_1e21_V_per_m2": -7.26, "asymmetry": 0.8}}}, "structure": {"cell": {"a": 4.812, "b": 9.873, "c": 14.528}, "sites": [["Ba", "2a", 0, 0, 0], ["Ba", "4i", 0, 0, 0.2858], ["Au", "2d", 0.5, 0, 0.5], ["Au", "8l", 0, 0.2871, 0.1361], ["Au", "8l", 0, 0.3596, 0.3462], ["Sn", "4h", 0, 0.1813, 0.5]], "relaxed_in": "r²SCAN", "starting_structure": "a calculated one from the Alexandria database"}, "ground_state": {"method": "r²SCAN", "program": "dft", "energy_above_hull_meV_per_atom": 57, "magnetic_order": "none"}, "notes_on_the_results": {"notes": ["At Au1, a coarser mesh of k-points changes the gradient by 13%.", "By Löwdin's projections in the DFT code, Au1's d orbitals hold 9.70 electrons, and dxy + dx²−y² − (dxz + dyz)/2 − dz² is −0.05, with z along the axis of Vzz; Au2's d orbitals hold 9.75 electrons, and dxy + dx²−y² − (dxz + dyz)/2 − dz² is 0.00, with z along the axis of Vzz; Au3's d orbitals hold 9.71 electrons, and dxy + dx²−y² − (dxz + dyz)/2 − dz² is +0.01, with z along the axis of Vzz. These counts move charge from anions to cations, so they compare only between sites with like neighbours, and to about 0.03 electron. A positive imbalance makes Vzz more positive, but uneven p orbitals, which aren't counted, often outweigh it.", "The gradient at Au1, Au2 and Au3 is less sure than the known error says. Those of linear gold(I) were 11 to 38% too small, and those of square-planar gold(III) up to 1.9 mm/s off, most of all where the measured one is near zero.", "At Ba1, Ba2 and Sn, a coarser mesh of k-points may change the gradient by up to a quarter, or by 0.04 × 10²¹ V/m² where it is small.", "Where the asymmetry is near 1, Vzz's sign and axis say little."]}, "run_times": {"this_property": ["r²SCAN single point with electric field gradients (14 atoms, 640 k-points): 2.3 min on 4 vCPUs (Intel Xeon).", "r²SCAN single point with electric field gradients on a coarser k-mesh as a check (14 atoms, 288 k-points): 38 s on 4 vCPUs (Intel Xeon).", "r²SCAN single point (14 atoms, 288 k-points): 15 s on 16 vCPUs (AMD EPYC).", "Together these used 16 vCPU-minutes."]}}